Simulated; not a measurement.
{"material": "amorphous SiO₂/largely crystalline HfO₂ with an oxide layer of 75% Li and 25% Pr", "family": "dipole layers between amorphous silica and largely crystalline hafnia", "design": {"dopant": "Pr", "codopant": "Li", "share": 75}, "added_cations_1e14_per_cm2": {"Li": 5.44, "Pr": 1.81}, "method": "Learned potentials made this structure. NEP89 quenched the two films, and PET-MAD relaxed them, and then, with every mass set to 25 u, melted the middle of the stack at 5000 K, held it at 3200 K for 4.5 ps, cooled it to 1400 K in 9 ps and then to 100 K, and relaxed it. r²SCAN in our DFT code at 500 eV (PAW, Γ point, dipole correction) then relaxed it for up to 12 steps, towards 0.12 eV/Å. Atoms tagged 0 stayed where the potentials put them, and those tagged 2 moved as one body. The undoped stacks' and crystalline oxides' values were calculated beforehand in our DFT code, with the same PAW files. A threshold shift is the vacuum step of a blank, which is the same stack with a layer of HfO₂, less this stack's. The learned potential is poor for open 4f shells, so it melted La in place of Pr, and only the DFT relaxation tells the two apart. There Pr is trivalent, with its 4f electrons held in the core, so their levels are left out of the gap.", "check_against_measurements": "This method missed its check: for six elements, differences between mean shifts were 0.32 V off, where 0.25 was allowed and predicting no change gives 0.44. That supports a large change's direction, and not its size. The other quantities are unchecked. No measured shift was compared for Li. No measured shift was compared for Pr.", "limits": "There is no silicon channel, gate metal or fixed charge, and the layer was put at the interface by hand. The potentials have no explicit long-range electrostatics. PET-MAD's energies favour large dipoles more than r²SCAN's do, so it probably exaggerates differences between layers. The slab's free faces can set its gap. The melt's height is fixed by an assumed volume for each oxide, which the added thickness mostly repeats.", "note": "This is one small glass. Its step scatters from glass to glass by 0.6 to 1.2 V, depending on the layer, so only the mean of many is a prediction. A state's shares are as our DFT code divides it among the atoms, and another division would give other shares.", "caution": "Some of these results are doubtful; see the notes after them.", "zero_of_the_shifts": "The blank only adds HfO₂ to HfO₂, which should shift nothing, yet its vacuum step lies 0.26 ± 0.05 V from that of the stack with no layer, for an unknown cause. So the zero of these shifts is unsure by about that much, and those from the blank were mostly more negative than the measured ones.", "threshold_shift_of_all_cells_V": {"mean": -0.906, "standard_error": 0.068, "cells": 128, "mean_from_the_stack_with_no_layer": -0.641}, "r2SCAN": {"vacuum_step_hafnia_less_silica_eV": -0.747, "slab_gap_eV": 4.313, "highest_filled_state_shares": {"O": 0.95, "Si": 0.0, "Hf": 0.05, "Pr": 0.0, "Li": 0.0}, "lowest_empty_state_shares": {"O": 0.46, "Si": 0.01, "Hf": 0.51, "Pr": 0.01, "Li": 0.02}, "threshold_shift_V": -1.044, "largest_force_left_eV_per_angstrom": 0.108, "dopants": {"Li": {"effective_coordination_number": 3.34, "oxygen_bond_angstrom": 1.99, "share_of_its_oxygens_on_Si": 0.65, "share_of_its_oxygens_on_Hf": 0.47}, "Pr": {"effective_coordination_number": 4.82, "oxygen_bond_angstrom": 2.388, "share_of_its_oxygens_on_Si": 0.56, "share_of_its_oxygens_on_Hf": 0.56}}, "Si_O_Si_bridges": 43, "oxygens_on_one_Si": 10, "O_O_bonds": 0}, "structure_from_the_learned_potentials": {"cell_angstrom": [10.5, 10.5, 28.0], "elements": "O O Si O Si O Si O O O O Si O Si O O Si O O O O O O Si O O O O Si O O O Si Si Si O O Si O O Si O Si O O Si Si O O Si O Si Si O Si Si O O O O O O O O O O O Si O O Si Si Hf O O Hf O Hf Hf O O O O O O Hf O Hf O O O O O Hf Hf O Hf Hf O O Hf Hf O O Hf Hf Hf O O Hf O Hf O O O O O O Hf Hf O O O Hf O Hf O O O O O O O O O O O O Hf O O O Hf Hf Pr O O Li Li Li Li O O O Li Pr O Li", "tags": "11100011000100101010111111001111011110100100110001010000101110011011010122222211221222221121222212211121121121211122221212121121112111112112112111111111111111", "positions_angstrom": [[7.353, 3.397, 10.638], [3.254, 5.094, 10.234], [0.397, 6.181, 10.893], [10.055, 2.446, 9.028], [4.059, 4.326, 6.078], [10.076, 6.903, 7.869], [4.368, 5.77, 11.205], [9.698, 2.57, 14.368], [9.13, 8.247, 5.991], [6.52, 6.773, 7.832], [8.006, 0.011, 5.923], [4.314, 8.651, 10.671], [5.602, 4.932, 6.012], [1.937, 6.441, 5.77], [1.041, 7.286, 9.845], [5.473, 0.71, 6.66], [3.914, 5.816, 14.251], [7.048, 4.171, 8.064], [4.231, 5.183, 12.737], [9.766, 10.467, 7.776], [8.956, 0.449, 10.272], [5.55, 8.168, 9.84], [3.338, 9.362, 9.573], [3.025, 0.456, 9.354], [4.901, 3.292, 9.314], [9.365, 6.491, 11.474], [3.003, 5.303, 5.232], [2.064, 6.485, 7.395], [9.144, 0.096, 11.826], [8.473, 0.328, 15.302], [2.053, 3.21, 9.162], [4.691, 9.667, 11.917], [3.913, 1.186, 6.504], [8.208, 7.661, 11.519], [6.336, 4.03, 9.605], [2.688, 0.826, 12.452], [1.301, 5.96, 12.142], [9.46, 9.825, 6.286], [5.775, 5.434, 10.422], [7.665, 1.368, 8.117], [1.809, 9.397, 6.027], [8.027, 7.836, 9.895], [6.841, 5.403, 7.009], [6.835, 9.361, 8.036], [8.86, 9.043, 12.11], [0.632, 3.264, 9.897], [6.793, 7.977, 8.891], [0.389, 10.054, 5.502], [3.007, 0.001, 5.794], [4.228, 0.76, 11.888], [3.948, 2.685, 5.785], [3.46, 3.997, 9.062], [1.074, 7.456, 8.23], [0.328, 6.162, 5.465], [9.141, 1.09, 8.792], [9.542, 6.713, 6.343], [5.187, 1.69, 12.695], [3.537, 4.511, 7.558], [4.127, 1.139, 10.325], [8.216, 1.031, 12.765], [0.026, 4.755, 10.108], [3.166, 1.264, 7.95], [1.465, 8.93, 7.59], [0.877, 2.672, 11.423], [3.824, 7.3, 11.382], [2.218, 7.992, 5.265], [0.184, 0.278, 12.318], [8.34, 1.668, 14.342], [8.254, 5.712, 6.229], [1.561, 0.628, 10.049], [6.946, 0.243, 7.166], [1.348, 1.111, 11.602], [9.938, 8.802, 22.331], [2.934, 2.304, 20.762], [8.183, 4.708, 22.758], [8.186, 0.894, 21.243], [9.932, 2.306, 20.759], [4.685, 0.894, 21.246], [4.453, 5.244, 17.346], [8.079, 0.992, 19.057], [2.934, 7.552, 20.746], [1.186, 9.946, 22.763], [8.108, 8.858, 18.758], [8.189, 9.95, 22.764], [9.936, 5.025, 20.943], [6.436, 8.803, 22.335], [6.434, 10.279, 20.954], [1.187, 6.14, 21.226], [5.08, 3.64, 18.377], [7.008, 2.529, 14.459], [4.682, 9.95, 22.768], [1.303, 8.869, 18.93], [9.941, 7.552, 20.743], [2.936, 3.558, 22.344], [6.435, 3.561, 22.339], [8.184, 2.264, 22.715], [3.214, 2.504, 18.626], [9.934, 3.559, 22.341], [9.937, 10.279, 20.947], [8.263, 3.694, 18.22], [4.836, 10.404, 17.281], [9.702, 5.057, 18.225], [4.687, 2.262, 22.719], [4.745, 1.114, 19.113], [6.491, 7.6, 18.516], [1.186, 0.893, 21.241], [0.845, 2.831, 15.416], [0.803, 6.144, 19.077], [1.186, 7.504, 22.702], [9.948, 8.032, 18.706], [1.186, 4.702, 22.759], [1.214, 6.424, 16.111], [6.121, 6.372, 17.047], [4.747, 10.312, 15.182], [6.436, 5.026, 20.938], [8.188, 7.51, 22.697], [6.431, 2.305, 20.759], [2.938, 5.023, 20.945], [3.115, 7.931, 18.706], [8.186, 6.143, 21.224], [2.294, 5.717, 14.524], [4.687, 4.707, 22.76], [8.324, 6.343, 19.088], [2.935, 8.801, 22.334], [1.48, 1.322, 18.988], [8.075, 10.399, 17.355], [1.181, 2.259, 22.716], [4.586, 6.383, 19.121], [10.019, 9.7, 17.329], [1.118, 8.1, 15.12], [6.438, 7.556, 20.745], [2.35, 3.001, 14.264], [2.916, 6.703, 17.112], [3.334, 1.369, 16.971], [2.723, 4.005, 17.458], [9.882, 6.829, 17.07], [4.689, 7.509, 22.697], [0.211, 4.508, 16.474], [6.763, 2.517, 18.678], [2.936, 10.277, 20.95], [6.552, 9.12, 16.813], [4.881, 8.901, 18.752], [4.686, 6.142, 21.224], [1.43, 0.01, 17.542], [6.148, 8.737, 14.292], [4.629, 4.812, 15.311], [0.835, 0.94, 15.907], [6.858, 2.447, 12.237], [10.365, 9.781, 15.247], [3.065, 8.773, 15.26], [8.682, 4.619, 10.994], [3.025, 9.332, 17.122], [6.981, 7.388, 12.49], [4.315, 7.378, 14.406], [2.013, 4.397, 12.924], [4.67, 2.31, 14.876], [6.429, 1.303, 17.067], [1.585, 7.24, 13.405]]}, "structure_after_r2SCAN": {"cell_angstrom": [10.5, 10.5, 28.0], "elements": "O O Si O Si O Si O O O O Si O Si O O Si O O O O O O Si O O O O Si O O O Si Si Si O O Si O O Si O Si O O Si Si O O Si O Si Si O Si Si O O O O O O O O O O O Si O O Si Si Hf O O Hf O Hf Hf O O O O O O Hf O Hf O O O O O Hf Hf O Hf Hf O O Hf Hf O O Hf Hf Hf O O Hf O Hf O O O O O O Hf Hf O O O Hf O Hf O O O O O O O O O O O O Hf O O O Hf Hf Pr O O Li Li Li Li O O O Li Pr O Li", "tags": "11100011000100101010111111001111011110100100110001010000101110011011010122222211221222221121222212211121121121211122221212121121112111112112112111111111111111", "positions_angstrom": [[7.39, 3.396, 10.62], [3.319, 5.056, 10.257], [0.463, 6.165, 10.902], [10.055, 2.446, 9.028], [4.059, 4.326, 6.078], [10.076, 6.903, 7.869], [4.474, 5.796, 11.136], [9.911, 2.597, 14.15], [9.13, 8.247, 5.991], [6.52, 6.773, 7.832], [8.006, 0.011, 5.923], [4.328, 8.657, 10.661], [5.602, 4.932, 6.012], [1.937, 6.441, 5.77], [1.072, 7.283, 9.842], [5.473, 0.71, 6.66], [4.316, 5.877, 14.173], [7.048, 4.171, 8.064], [4.51, 5.215, 12.661], [9.766, 10.467, 7.776], [8.993, 0.394, 10.244], [5.582, 8.165, 9.866], [3.377, 9.346, 9.525], [3.042, 0.438, 9.339], [4.939, 3.273, 9.296], [9.412, 6.442, 11.422], [3.003, 5.303, 5.232], [2.064, 6.485, 7.395], [9.226, 0.019, 11.782], [8.873, 0.363, 15.181], [2.089, 3.187, 9.159], [4.692, 9.68, 11.882], [3.913, 1.186, 6.504], [8.264, 7.61, 11.468], [6.368, 4.02, 9.588], [2.728, 0.832, 12.437], [1.355, 5.988, 12.17], [9.46, 9.825, 6.286], [5.841, 5.467, 10.304], [7.665, 1.368, 8.117], [1.809, 9.397, 6.027], [8.058, 7.826, 9.858], [6.841, 5.403, 7.009], [6.835, 9.361, 8.036], [8.938, 8.975, 12.078], [0.666, 3.239, 9.888], [6.793, 7.977, 8.891], [0.389, 10.054, 5.502], [3.007, 0.001, 5.794], [4.264, 0.77, 11.86], [3.948, 2.685, 5.785], [3.496, 3.972, 9.063], [1.074, 7.456, 8.23], [0.328, 6.162, 5.465], [9.141, 1.09, 8.792], [9.542, 6.713, 6.343], [5.244, 1.734, 12.596], [3.537, 4.511, 7.558], [4.131, 1.143, 10.296], [8.299, 0.965, 12.7], [0.114, 4.745, 10.102], [3.166, 1.264, 7.95], [1.465, 8.93, 7.59], [0.882, 2.622, 11.399], [3.829, 7.289, 11.341], [2.218, 7.992, 5.265], [0.257, 0.201, 12.288], [8.57, 1.67, 14.22], [8.254, 5.712, 6.229], [1.578, 0.587, 10.029], [6.946, 0.243, 7.166], [1.39, 1.082, 11.578], [10.557, 8.952, 22.209], [3.554, 2.455, 20.64], [8.802, 4.859, 22.636], [8.806, 1.045, 21.12], [10.552, 2.457, 20.637], [5.304, 1.045, 21.124], [5.029, 5.397, 17.238], [8.706, 1.142, 18.942], [3.554, 7.703, 20.624], [1.805, 10.097, 22.641], [8.688, 8.988, 18.672], [8.808, 10.101, 22.641], [10.556, 5.176, 20.821], [7.056, 8.954, 22.213], [7.054, 10.43, 20.831], [1.807, 6.29, 21.104], [5.688, 3.762, 18.175], [7.244, 2.54, 14.34], [5.302, 10.1, 22.646], [1.873, 9.021, 18.81], [10.56, 7.703, 20.621], [3.556, 3.708, 22.222], [7.055, 3.712, 22.217], [8.803, 2.415, 22.593], [3.797, 2.676, 18.524], [10.554, 3.709, 22.219], [10.557, 10.43, 20.825], [8.82, 3.826, 18.096], [5.412, 10.55, 17.195], [10.26, 5.167, 18.134], [5.307, 2.413, 22.597], [5.346, 1.276, 18.997], [7.07, 7.733, 18.388], [1.806, 1.044, 21.119], [1.062, 2.937, 15.178], [1.39, 6.312, 18.917], [1.805, 7.654, 22.579], [10.53, 8.155, 18.584], [1.806, 4.853, 22.637], [1.761, 6.516, 16.085], [6.664, 6.581, 16.845], [5.276, 10.395, 15.112], [7.055, 5.176, 20.816], [8.808, 7.661, 22.575], [7.051, 2.456, 20.636], [3.557, 5.173, 20.823], [3.691, 8.094, 18.586], [8.806, 6.294, 21.102], [2.701, 5.804, 14.435], [5.307, 4.857, 22.637], [8.897, 6.472, 18.971], [3.555, 8.952, 22.211], [2.078, 1.453, 18.887], [8.647, 10.513, 17.275], [1.801, 2.41, 22.594], [5.21, 6.532, 18.991], [10.583, 9.803, 17.196], [1.64, 8.19, 15.088], [7.057, 7.706, 20.623], [2.623, 3.11, 14.125], [3.515, 6.886, 16.978], [3.898, 1.554, 16.854], [3.274, 4.281, 17.557], [10.403, 6.92, 16.956], [5.309, 7.66, 22.575], [0.724, 4.572, 16.376], [7.338, 2.632, 18.561], [3.555, 10.428, 20.828], [7.112, 9.23, 16.761], [5.456, 9.054, 18.66], [5.306, 6.292, 21.102], [1.972, 0.168, 17.431], [6.636, 8.678, 14.396], [5.039, 4.86, 15.214], [1.266, 1.132, 15.842], [6.949, 2.4, 12.194], [10.87, 9.877, 15.156], [3.567, 8.838, 15.189], [8.741, 4.594, 11.008], [3.582, 9.515, 17.038], [7.064, 7.325, 12.451], [4.751, 7.418, 14.341], [2.342, 4.549, 12.879], [4.932, 2.388, 14.775], [7.026, 1.401, 16.982], [1.926, 7.285, 13.348]]}, "notes_on_the_results": {"known_limit": "Where our DFT code holds a lanthanide's 4f shell in the core, it uses pslibrary's PAW files with an added f projector. That projector was set by agreement with VASP, so a repeat in VASP isn't wholly independent. "}, "run_times": ["melt and quench of 2 cells with the learned potential PET-MAD, 64 runs (158 atoms): 2,025 to 6,160 s each on 4 vCPUs (AMD EPYC, Intel Xeon).", "r²SCAN relaxation in our DFT code, 128 runs (158 atoms): 114 to 981 s each on 16 vCPUs (AMD EPYC, Intel Xeon).", "HSE06 single point in our DFT code, 4 runs (158 atoms): 711 to 928 s each on 16 vCPUs (Intel Xeon)."]}